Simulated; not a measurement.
{"material": "amorphous Hf₅₃La₁₉Y₁₉Si₉ oxide", "family": "amorphous high-κ oxides", "design": {"base": "Hf", "second": "La", "second_percent": 19, "third": "Si", "third_percent": 9, "fourth": "Y", "fourth_percent": 19, "nitrogen": 0}, "nominal_atomic_percent": {"Hf": 18.86, "La": 6.76, "O": 64.41, "Si": 3.2, "Y": 6.76}, "method": "One cell of this glass, which learned potentials quenched from the melt and DFT then relaxed. One cell's values scatter about the glass's. Springs kept the hot anions from pairing. So fast a quench leaves more disorder than a real glass has, and the composition may really crystallise or unmix. VASP then calculated the cells in r²SCAN+rVV10 at one k-point, without spin. A learned potential proposes how the ions follow a strain or a field, and directions in which it slides are pinned. That can leave one cell's modulus a fifth too high. The moduli are Voigt's averages, an upper bound. Neighbours are counted within 1.32 times the cation's usual distance to its three nearest anions, and their means are over the cations. The mean bond length averages each kind of bond's median. The formation energy is from the elements' crystals and molecules, with no correction. The electrons' responses are plain r²SCAN's. The spectrum is of independent electrons on a finer mesh, with the empty bands raised by HSE06's shift. Tauc's line is fitted where α is 30,000 to 200,000 per cm, and no gap is given where it ends well below the cells' lowest transitions. The index is at 633 nm, from ε∞ in a finite field, with that spectrum's dispersion.", "check_against_measurements": {"summary": "Against measurements on dense films and bulk glasses of oxides and oxynitrides, this method's mean error, and its root-mean-square error in a change, were: density 1% low and 5% (45 cases); Young's modulus 18% low and 21% (29 cases); index 1% high and 3% (34 cases); dielectric constant κ 3% low and 37% (76 cases); Tauc gap 13% low and 23% (31 cases, and 1 with no value). Over amorphous materials of all sorts, they were 1% high and 2% for 50 bond lengths, and 1% high and 13% for 53 coordination numbers. No formation energy or thermal conductivity was compared.", "properties": {"density": {"bar": "met", "least_change_taken_as_resolved": "12%"}, "Young's modulus": {"bar": "missed, with an error in a change of 21% (23% among films), against a bar of 11% and 64% for predicting no change", "least_change_taken_as_resolved": "26%"}, "refractive index": {"bar": "missed, with an error in a change of 4.1% among films, against a bar of 3.5% and 19% for predicting no change", "least_change_taken_as_resolved": "7%"}, "dielectric constant κ": {"bar": "missed, with an error in a change of 37% (45% among films), against a bar of 15% and 90% for predicting no change", "least_change_taken_as_resolved": "57%"}, "Tauc gap": {"bar": "missed, with an error in a change of 23%, against a bar of 9% and 39% for predicting no change", "least_change_taken_as_resolved": "26%"}, "mean bond length": {"bar": "missed, with an error in a change of 2.7% among films, against a bar of 2% and 22% for predicting no change", "least_change_taken_as_resolved": "4%"}, "mean coordination number": {"bar": "missed, with an error in a change of 13% (15% among films), against a bar of 10% and 69% for predicting no change", "least_change_taken_as_resolved": "17%"}}}, "atoms_in_the_cell": {"Hf": 19, "La": 7, "O": 65, "Si": 3, "Y": 7}, "density_g_per_cm3": 7.376, "youngs_modulus_gpa": 125.177, "mean_coordination": 6.417, "mean_bond_length_angstrom": 2.234, "formation_energy_ev_per_atom": -3.726, "bulk_modulus_gpa": 109.902, "shear_modulus_gpa": 47.772, "failures": [], "structure_from_the_learned_potential": {"cubic_cell_side_angstrom": 11.154, "positions_angstrom": {"Hf": [[5.387, 10.631, 9.474], [10.924, 0.572, 6.634], [5.299, 8.897, 0.962], [8.977, 9.319, 5.228], [0.307, 2.907, 3.681], [7.017, 0.228, 6.647], [3.761, 7.783, 9.396], [9.029, 3.398, 6.241], [6.422, 6.432, 3.862], [4.559, 4.474, 7.35], [7.292, 0.501, 0.707], [1.189, 9.266, 3.924], [9.36, 6.258, 7.69], [5.997, 7.774, 7.02], [4.989, 2.5, 10.591], [3.34, 1.089, 5.486], [0.457, 8.42, 7.114], [8.635, 1.228, 3.512], [5.922, 3.004, 4.85]], "La": [[1.46, 9.065, 0.507], [6.636, 5.735, 9.976], [8.772, 8.622, 1.68], [5.353, 9.765, 4.114], [2.078, 0.782, 9.125], [9.097, 9.815, 9.287], [3.053, 0.829, 2.144]], "O": [[1.251, 7.561, 5.309], [4.304, 2.777, 1.419], [4.831, 6.419, 8.17], [8.968, 11.057, 2.034], [7.039, 2.39, 10.78], [8.995, 0.726, 10.658], [7.803, 7.92, 4.19], [7.676, 10.982, 4.605], [8.855, 4.515, 0.111], [2.081, 7.848, 8.209], [4.309, 2.82, 6.212], [8.895, 5.382, 5.826], [1.754, 1.142, 6.78], [2.764, 2.675, 10.45], [4.975, 9.055, 8.179], [5.221, 7.325, 10.759], [6.836, 9.746, 10.739], [4.795, 1.534, 3.994], [5.778, 4.332, 3.183], [10.295, 5.699, 9.618], [7.165, 2.23, 6.384], [1.26, 2.548, 1.607], [10.261, 8.012, 8.553], [7.527, 7.044, 8.073], [5.256, 0.544, 0.198], [1.619, 7.921, 2.509], [5.071, 0.036, 6.17], [7.1, 9.269, 6.354], [9.912, 2.039, 7.627], [10.264, 1.384, 4.79], [1.689, 0.147, 0.101], [10.984, 3.723, 5.529], [6.629, 9.982, 2.061], [3.88, 9.711, 2.05], [9.892, 2.488, 2.364], [0.57, 4.98, 3.48], [3.814, 9.533, 10.427], [10.364, 9.585, 0.185], [0.879, 10.675, 2.521], [0.149, 2.298, 10.366], [7.102, 1.762, 2.278], [9.087, 10.707, 6.835], [8.018, 3.136, 4.296], [7.076, 0.076, 8.601], [2.87, 10.456, 4.532], [1.188, 4.623, 11.071], [9.728, 7.748, 6.152], [4.408, 1.156, 9.042], [3.514, 5.214, 2.238], [5.254, 7.547, 5.179], [5.721, 7.471, 2.383], [8.583, 4.297, 8.089], [0.042, 9.917, 5.59], [5.27, 3.865, 9.073], [2.058, 2.088, 4.148], [5.799, 4.927, 5.74], [0.326, 10.396, 8.172], [10.547, 6.524, 1.138], [5.795, 4.575, 0.684], [10.2, 8.651, 3.588], [0.213, 6.046, 7.23], [8.417, 7.077, 10.946], [2.625, 4.83, 7.466], [8.157, 5.736, 2.924], [2.359, 6.999, 10.7]], "Si": [[1.36, 3.043, 0.051], [9.622, 5.974, 11.085], [4.722, 4.273, 1.884]], "Y": [[1.581, 5.907, 1.684], [1.444, 5.364, 5.672], [1.297, 5.774, 9.138], [7.8, 3.833, 1.916], [10.777, 0.655, 0.93], [9.835, 6.43, 4.14], [9.131, 2.751, 9.67]]}}, "structure_relaxed_by_dft": {"cubic_cell_side_angstrom": 11.121, "positions_angstrom": {"Hf": [[5.361, 10.6, 9.447], [10.88, 0.571, 6.618], [5.268, 8.855, 0.967], [8.948, 9.288, 5.214], [0.317, 2.896, 3.645], [7.014, 0.242, 6.646], [3.768, 7.75, 9.352], [8.969, 3.417, 6.218], [6.416, 6.387, 3.869], [4.572, 4.444, 7.311], [7.258, 0.504, 0.719], [1.182, 9.241, 3.907], [9.342, 6.246, 7.67], [5.997, 7.75, 7.006], [4.951, 2.497, 10.56], [3.325, 1.072, 5.486], [0.471, 8.405, 7.091], [8.627, 1.23, 3.502], [5.9, 2.963, 4.801]], "La": [[1.462, 9.026, 0.499], [6.638, 5.695, 9.93], [8.714, 8.566, 1.706], [5.343, 9.729, 4.125], [2.055, 0.768, 9.109], [9.032, 9.713, 9.299], [3.052, 0.822, 2.148]], "O": [[1.229, 7.534, 5.276], [4.278, 2.786, 1.421], [4.848, 6.38, 8.131], [8.917, 11.015, 2.029], [7.015, 2.393, 10.794], [8.957, 0.708, 10.623], [7.781, 7.896, 4.187], [7.671, 10.976, 4.614], [8.802, 4.524, 0.08], [2.103, 7.812, 8.151], [4.287, 2.816, 6.15], [8.806, 5.402, 5.813], [1.739, 1.138, 6.771], [2.759, 2.678, 10.418], [4.976, 9.029, 8.147], [5.22, 7.304, 10.711], [6.811, 9.72, 10.727], [4.771, 1.479, 3.963], [5.784, 4.304, 3.163], [10.279, 5.677, 9.578], [7.123, 2.242, 6.373], [1.252, 2.555, 1.606], [10.284, 7.974, 8.547], [7.547, 7.106, 8.093], [5.221, 0.551, 0.193], [1.6, 7.891, 2.496], [5.061, 0.052, 6.175], [7.061, 9.261, 6.315], [9.861, 2.054, 7.585], [10.263, 1.386, 4.771], [1.685, 0.151, 0.117], [10.901, 3.766, 5.47], [6.575, 9.966, 2.075], [3.829, 9.66, 2.032], [9.853, 2.491, 2.335], [0.602, 4.961, 3.465], [3.783, 9.504, 10.376], [10.325, 9.546, 0.195], [0.858, 10.661, 2.529], [0.138, 2.284, 10.329], [7.071, 1.759, 2.299], [9.06, 10.661, 6.845], [8.0, 3.12, 4.288], [7.054, 0.107, 8.603], [2.862, 10.404, 4.534], [1.175, 4.619, 11.029], [9.708, 7.736, 6.158], [4.379, 1.149, 9.001], [3.512, 5.22, 2.302], [5.249, 7.512, 5.166], [5.745, 7.444, 2.373], [8.521, 4.306, 8.079], [0.03, 9.904, 5.559], [5.278, 3.83, 9.032], [2.054, 2.08, 4.146], [5.803, 4.901, 5.695], [0.345, 10.36, 8.145], [10.52, 6.5, 1.141], [5.754, 4.59, 0.669], [10.17, 8.611, 3.577], [0.216, 6.013, 7.185], [8.414, 7.096, 10.886], [2.638, 4.806, 7.438], [8.16, 5.72, 2.914], [2.369, 6.969, 10.656]], "Si": [[1.345, 3.039, 0.044], [9.604, 5.969, 11.039], [4.706, 4.28, 1.885]], "Y": [[1.581, 5.881, 1.678], [1.469, 5.339, 5.635], [1.309, 5.747, 9.088], [7.787, 3.817, 1.892], [10.733, 0.631, 0.918], [9.843, 6.389, 4.142], [9.071, 2.726, 9.633]]}}, "run_times": ["melt and quench on the learned potential PET-MAD-S 1.6 (with VASP's single points, to correct its pressure), 6 runs (99 to 101 atoms): 6,618 to 9,684 s each on 4 vCPUs (AMD EPYC).", "r²SCAN+rVV10 relaxation in VASP, 6 runs (99 to 101 atoms): 591 to 2,462 s each on 16 vCPUs (AMD EPYC).", "r²SCAN response to a field in VASP, 4 runs (99 to 101 atoms): 1,670 to 2,593 s each on 16 vCPUs (AMD EPYC, Intel Xeon).", "r²SCAN+rVV10 force constants in VASP, 4 runs (99 to 101 atoms): 773 to 1,478 s each on 16 vCPUs (AMD EPYC, Intel Xeon).", "r²SCAN+rVV10 elastic constants in VASP, with no result: 1,871 s on 16 vCPUs (Intel Xeon).", "HSE06 levels in VASP, 4 runs (99 to 101 atoms): 230 to 566 s each on 16 vCPUs (AMD EPYC, Intel Xeon).", "r²SCAN optical spectrum in VASP, 4 runs (99 to 101 atoms): 809 to 1,295 s each on 16 vCPUs (AMD EPYC).", "r²SCAN+rVV10 elastic constants in VASP, 5 runs (99 to 101 atoms): 1,242 to 2,901 s each on 16 vCPUs (AMD EPYC, Intel Xeon)."]}